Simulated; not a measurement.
{"fragment": "H", "formula": "H", "covered_by": "N(CH3)2*, 2 in the cell, or 1.6 a nm²", "face": "tetragonal MoSi₂(112)", "about": "Part of a network of reactions for the thermal atomic layer deposition of MoSi2 on itself. The slab was cut from the crystal at rev-vdW-DF2's lattice (a = 3.215, c = 7.867 Å), and is 8.3 Å thick, with its lowest 57% of atoms held and Si outermost. In rev-vdW-DF2 it had the lowest surface energy of 19 endings of 9 low-index faces that aren't polar, each in its smallest cell, at chemical potentials midway between those of the film's equilibria with its two neighbouring solids. In rev-vdW-DF2's tests of this slab with Cl, CO and an adatom, a finer k-mesh than the energies' moved an energy of adsorption by up to 0.02 eV (1.8%), a wider cell (where the site was the same) by 0.03 eV (2.3%), and more held layers by 0.09 eV (7.4%), where the percentages are of those energies' mean size. Its outer atoms shift off their symmetric places, in patterns that lie within 0.02 eV a cell of one another. The film is taken to be this form of the crystal, though it may grow in another, or be amorphous.", "method": "Plane-wave PAW DFT in our DFT code. rev-vdW-DF2 made the structures and vibrations, from starts that learned potentials proposed, and r²SCAN+rVV10, optB88-vdW and RPBE are single points on those structures. optB88-vdW is close kin to rev-vdW-DF2, so their agreement shows little. RPBE has no dispersion, so it binds large fragments too weakly, to the slab and to each other. A star marks what is adsorbed. Energies are electronic, with no zero-point energy unless they say so. PET-MAD ran with D3 dispersion. The slab is Mo24Si60, with its lowest 48 atoms held, in a cell of 1.24 nm² by 25 Å, with a dipole correction. Its k-mesh is 2×2 shifted for structures and 3×3 for energies, which are extrapolated from a Gaussian smearing of 0.2 eV. Each energy had a search for lower electronic states. rev-vdW-DF2's also tested for a magnet, and the other methods have spin only where it found one. In a bond or a structure the slab's atoms are marked (s) and the layer's (l), and z is from the slab's highest atom under the layer alone. Atoms count as bonded within 1.22 times the sum of their covalent radii plus 0.1 Å, and hollows of different stacking aren't told apart. Wavenumbers are with the slab held still, so by the reduced mass the stretch of a bond to one of its atoms is too low, by up to about half where that atom is much the lighter. The layer is held still too, so the stretch of a heavy atom's bond to one of its light atoms can be several times too low. The layer's copies are spectators, and whatever the equation names is added to them. Every structure has that same count, which stay whole on the slab but are arranged anew, and its energy is taken against the layer alone, as its own search arranged it, which needn't be the lowest way. What is added can squeeze the spectators into the rest of a small cell, which can cost more than on a wide face at this coverage. Only a metal atom that is added, bare or in a complex, may bond to spectators, and not if one of its ligands is their like. Any other bond to one counts as another species, and so as another step. Whether such a layer would form, or last at a process's temperature, isn't tested here.", "the_layer_alone_in_rev-vdW-DF2": {"copies_by_their_bonds": {"N to 1 Si": 2}}, "known_errors": ["Against 9 binding energies of H, O and small molecules on Ru, Rh and Ir, derived from measurements, the mean absolute error was 0.33 eV (29% of the mean size) in rev-vdW-DF2, 0.49 (43%) in r²SCAN+rVV10, 0.33 (29%) in optB88-vdW and 0.29 (25%) in RPBE. In rev-vdW-DF2, all of them were too strong. RPBE's error is mostly that of NH₃ and two alkanes, which it binds too weakly or not at all. In rev-vdW-DF2, 7 differences between them of over 0.2 eV (0.61 on average) were 25% off, and 100% had the right sign. So rev-vdW-DF2 missed our pass mark (0.2 eV and 25%, with differences under 50% off and 85% right in sign). Trends between faces are barely tested. No measured case had a halogen, a precursor or a large ligand, or was on Mo or a compound.", "That check is of clean faces. Among spectators only two values were checked, water's binding among O on Ru and CO's barrier to burning among O on Rh (with 0.44 of a layer, against the measured 0.5), and the mean absolute error was 0.18 eV (20% of the mean size) in rev-vdW-DF2, 0.33 (37%) in r²SCAN+rVV10, 0.18 (21%) in optB88-vdW and 0.27 (30%) in RPBE. These are too few for a pass.", "A lower arrangement may exist. A fragment that is no step's reactant has seldom had such a start.", "Of 161 random states and tops on covered faces, a search twice as long from another seed found one lower by over 0.1 eV for 29 (18%), by 1.12 eV at most, and only a higher one for 25. It found one for 1 of the 2 that had none.", "In 14 random cases with no spin in the narrower cells, VASP's r²SCAN+rVV10 gave the saddles' heights over their two ends within 0.008 eV of this program's on average (1.0% of their mean size), and 0.04 eV at worst."], "search": "The learned potential PET-MAD relaxed 56 starts, and then 32 changes to the lowest. Another learned potential relaxed the lowest again. DFT relaxed 5 of the proposed structures.", "reaction": "0.5 H2(g) → H*", "its_energy_eV": {"covered": {"rev-vdW-DF2": -0.45, "r²SCAN+rVV10": -0.5, "optB88-vdW": -0.47, "RPBE": -0.4, "range": "0.10 eV, 22% of their mean size (0.05 eV without RPBE)", "signs": "agree"}, "clean": {"rev-vdW-DF2": -0.52, "r²SCAN+rVV10": -0.62, "optB88-vdW": -0.54, "RPBE": -0.47}}, "rise_from_the_clean_face_eV": {"rev-vdW-DF2": 0.07, "r²SCAN+rVV10": 0.13, "optB88-vdW": 0.07, "RPBE": 0.08, "range": "0.06 eV, of values near zero (0.06 eV without RPBE)", "signs": "agree"}, "in_rev-vdW-DF2": {"bonded": "H to 1 Si", "bonded_on_the_clean_face": "H to 1 Si", "bonds_to_the_slab_Å": {"H1–Si(s)": [1.51]}, "bader_charge_e": -0.63, "work_function_eV": {"the_layer_alone": 4.01, "with_it": 4.07}, "wavenumbers_cm-1": "514 590 1975", "to_the_nearest_spectators_Å": ["H1–H(l) 2.44", "H1–H(l) 4.13"], "structure_Å": "H1 0.00 0.00 1.47; Si(s) -0.01 0.02 -0.04; H(l) -1.70 -1.71 1.88; H(l) -1.62 3.41 3.15"}, "run_times": ["a search for a fragment's layers with the learned potential PET-MAD (165 atoms): 3,953 s on 16 vCPUs (AMD EPYC).", "anneals by molecular dynamics, and relaxations with a learned potential, and not DFT (102 atoms): 105 s on one shared H100.", "relaxations with a learned potential, and not DFT, 2 runs (102 to 103 atoms): 2 to 3 s each on one shared H100.", "rev-vdW-DF2 relaxation of a slab in our DFT code, 10 runs (102 to 103 atoms): 153 to 397 s each on 16 vCPUs (AMD EPYC, Intel Xeon).", "rev-vdW-DF2 single point on a slab in our DFT code, with a search for lower electronic states, 3 runs (102 to 103 atoms): 44 to 1,285 s each on 16 vCPUs (AMD EPYC, Intel Xeon).", "a search for a fragment's poses with the learned potential PET-MAD (85 atoms): 53 s on 16 vCPUs (AMD EPYC).", "a search for a fragment's poses among spectators with the learned potential PET-MAD (103 atoms): 498 s on 16 vCPUs (Intel Xeon).", "r²SCAN+rVV10 single point on a slab in our DFT code, with a search for lower electronic states, 2 runs (102 to 103 atoms): 178 to 183 s each on 16 vCPUs (AMD EPYC, Intel Xeon).", "optB88-vdW single point on a slab in our DFT code, with a search for lower electronic states, 2 runs (102 to 103 atoms): 56 to 70 s each on 16 vCPUs (AMD EPYC).", "RPBE single point on a slab in our DFT code, with a search for lower electronic states, 2 runs (102 to 103 atoms): 45 to 52 s each on 16 vCPUs (AMD EPYC).", "rev-vdW-DF2 force constants of an adsorbate by finite differences in our DFT code (103 atoms): 65 s on 16 vCPUs (AMD EPYC)."]}